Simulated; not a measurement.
{"formula": "InAlS2", "space_group": "C2/c", "property": "Seebeck coefficient against doping and temperature", "of": {"carriers": "electrons"}, "method": {"name": "Boltzmann equation at a constant relaxation time, on r²SCAN's bands with spin–orbit coupling and without rVV10", "program": "The DFT code and BoltzTraP2 26.3.1", "known_error": "In our tests on 18 doped crystals with gaps under 1 eV in r²SCAN, it missed 76 measured coefficients by 24 μV/K in the median, and nine in ten by under 100."}, "notes": ["BoltzTraP2 interpolated the bands from 660 k-points that symmetry leaves distinct, and misses further points near the edges by about 1 meV.", "Each mass is that of one parabolic band with as many electrons and the same conductivity or Seebeck coefficient. Those are of the electrons alone, and count the undoped crystal's own among them.", "The values without an axis are for grains of all orientations side by side. In so low a symmetry the axes are the conductivity's principal ones, which are found anew at each doping and temperature.", "While one sign of carrier conducts, the coefficient depends on how the relaxation time changes with energy, and not on its length. The second set of values has scattering in proportion to the density of states, which in doped crystals missed measurements by more, nearly always falling short, and sometimes had the wrong sign.", "Doping only moves the Fermi level in the static crystal's bands, which is crude at 10²¹ per cm³. Phonon drag and polarons are left out, and whether the crystal can be so doped or so heated isn't calculated."], "caution": "Some of these results are doubtful; see the notes after them.", "values": {"net_doping_per_cm3": [1e+18, 1e+19, 1e+20, 1e+21], "seebeck_coefficient_microvolt_per_K": {"300 K": [-330, -150, -45, null], "600 K": [-421, -233, -88, null], "900 K": [-253, -284, -128, null]}, "seebeck_coefficient_with_scattering_by_density_of_states_microvolt_per_K": {"300 K": [-278, -107, -19, null], "600 K": [-366, -178, -41, null], "900 K": [-359, -225, -67, null]}, "seebeck_coefficient_by_axis_microvolt_per_K": {"best conducting": {"300 K": [-330, -150, -45, null], "600 K": [-422, -234, -90, null], "900 K": [-268, -286, -130, null]}, "second": {"300 K": [-328, -148, -41, null], "600 K": [-416, -229, -81, null], "900 K": [-218, -274, -118, null]}, "third": {"300 K": [-330, -150, -43, null], "600 K": [-418, -232, -85, null], "900 K": [-191, -278, -125, null]}}, "conductivity_over_relaxation_time_1e18_per_ohm_m_s": {"300 K": [0.15, 1.4, 12, null], "600 K": [0.14, 1.3, 12, null], "900 K": [0.27, 1.3, 11, null]}, "conductivity_over_relaxation_time_by_axis_1e18_per_ohm_m_s": {"best conducting": {"300 K": [0.34, 3.3, 28, null], "600 K": [0.32, 3.1, 28, null], "900 K": [0.62, 3.0, 27, null]}, "second": {"300 K": [0.055, 0.54, 4.3, null], "600 K": [0.051, 0.5, 4.1, null], "900 K": [0.1, 0.46, 3.9, null]}, "third": {"300 K": [0.049, 0.47, 4.0, null], "600 K": [0.046, 0.44, 3.8, null], "900 K": [0.095, 0.42, 3.7, null]}}, "undoped_seebeck_coefficient_microvolt_per_K": {"600 K": -170, "900 K": -124}, "undoped_seebeck_coefficient_with_scattering_by_density_of_states_microvolt_per_K": {"600 K": -563, "900 K": -380}, "undoped_seebeck_coefficient_by_axis_microvolt_per_K": {"best conducting": {"600 K": -192, "900 K": -146}, "second": {"600 K": -154, "900 K": -81}, "third": {"600 K": -52, "900 K": -32}}, "undoped_conductivity_over_relaxation_time_1e18_per_ohm_m_s": {"600 K": 0.014, "900 K": 0.22}, "undoped_conductivity_over_relaxation_time_by_axis_1e18_per_ohm_m_s": {"best conducting": {"600 K": 0.031, "900 K": 0.49}, "second": {"600 K": 0.0052, "900 K": 0.082}, "third": {"600 K": 0.0051, "900 K": 0.08}}, "undoped_carriers_of_each_sign_per_cm3": {"600 K": 6.8e+16, "900 K": 1.2e+18}, "fermi_level_above_the_conduction_band_bottom_eV": {"300 K": [-0.03, 0.05, 0.25, null], "600 K": [-0.12, 0.01, 0.23, null], "900 K": [-0.19, -0.05, 0.21, null]}, "conductivity_mass_in_electron_masses": {"300 K": [0.19, 0.2, 0.23, null], "600 K": [0.21, 0.21, 0.24, null], "900 K": [0.22, 0.22, 0.25, null]}, "seebeck_mass_in_electron_masses": {"300 K": [0.28, 0.28, 0.32, null], "600 K": [0.29, 0.3, 0.34, null], "900 K": [0.31, 0.32, 0.35, null]}, "highest_power_factor_over_relaxation_time_1e10_W_per_m_K2_s": {"300 K": 3.2, "600 K": 10, "900 K": 20}, "doping_at_that_power_factor_per_cm3": {"300 K": 1e+19, "600 K": 4e+20, "900 K": 3e+20}, "seebeck_coefficient_at_that_power_factor_microvolt_per_K": {"300 K": -132, "600 K": -52, "900 K": -80}, "with_a_coefficient_of_at_least_100_microvolt_per_K": {"highest_power_factor_over_relaxation_time_1e10_W_per_m_K2_s": {"600 K": 9.4, "900 K": 20}, "doping_at_that_power_factor_per_cm3": {"600 K": 5e+19, "900 K": 2e+20}, "seebeck_coefficient_at_that_power_factor_microvolt_per_K": {"600 K": -118, "900 K": -102}}, "gap_of_these_bands_eV": 0.67}, "structure": {"cell": {"a": 9.876, "b": 8.133, "c": 5.87, "beta": 126.24}, "sites": [["In", "4e", 0, 0.0687, 0.25], ["Al", "4e", 0, 0.5109, 0.25], ["S", "8f", 0.1513, 0.3492, 0.64]], "relaxed_in": "r²SCAN+rVV10", "starting_structure": "a calculated one from the Alexandria database"}, "ground_state": {"method": "r²SCAN+rVV10", "program": "dft", "energy_above_hull_meV_per_atom": 62, "magnetic_order": "none"}, "notes_on_the_results": {"notes": ["The undoped crystal's own electrons and holes change the coefficient by 10 μV/K or more up to 10¹⁸ per cm³ at 900 K, and the second set's often at heavier doping and lower temperature too. Those values hang on the gap, and on giving electrons and holes the same relaxation time. r²SCAN usually makes a gap too narrow. HSE06 gives these bands a gap of 0.92 eV.", "The bands have a gap of 0.67 eV, against a gap of 0.69 eV without spin–orbit coupling.", "Within 0.3 eV of their bottom, the conduction bands have minima at the zone-boundary point k = (0, 1, 0) (one valley). Here k is in the reciprocal axes of the conventional cell. Valleys with a barrier of under 15 meV between them count as one.", "The undoped values hang on the gap, and the coefficient above all on the assumption that electrons and holes have the same relaxation time. At 600 K they hold only for a perfect crystal, since a real one's defects can outnumber so few carriers. At 300 K the gap is too wide for the sums to give them.", "A null Seebeck coefficient at one doping is where the Fermi level would lie over 0.5 eV beyond the gap, which wasn't calculated.", "The highest power factor is sought among the dopings of 10¹⁷ to 10²¹ per cm³ that give the coefficient the carriers' own sign, and leave the Fermi level within 0.5 eV of the gap. At 600 K it is still rising at one of those limits. At 600 and 900 K its coefficient is under 100 μV/K in size, so the carriers' own conduction of heat would leave a poor thermoelectric.", "The remaining notes are on the crystal's structure and ground state.", "The crystal's relaxation began in space group P-1 with 8 atoms in the primitive cell, and ended within 0.03 Å of the higher symmetry of space group C2/c.", "The crystal lies 62 meV per atom above another structure of this formula, one from OQMD in space group I4/mcm.", "At its size, the gap in r²SCAN+rVV10 is typically 20 to 40% too narrow, by our tests, and can be under half the real one."]}, "run_times": {"this_property": ["r²SCAN single point (8 atoms, 4×4×4 k-mesh): 7 s on 4 vCPUs (Intel Xeon).", "r²SCAN single point (8 atoms, 252 k-points): 7 s on 16 vCPUs (AMD EPYC).", "r²SCAN single point with band energies, 2 runs (8 atoms, 150 k-points): 7 s (bands at 83 k-points) and 10 s (bands at 422 k-points) on 16 vCPUs (AMD EPYC).", "r²SCAN single point with band energies (8 atoms, 150 k-points, bands at 30 k-points): 11 s on 4 vCPUs (AMD EPYC).", "r²SCAN+SOC single point with band energies, 3 runs (8 atoms, 120 k-points): from 16 s (bands at 270 k-points) to 40 s (bands at 298 k-points) on 16 vCPUs, summing to 84 s.", "BoltzTraP2, band interpolation and Boltzmann transport (8 atoms, 3 bands, 660 irreducible k-points): 10 s on 4 vCPUs (Intel Xeon).", "BoltzTraP2, band interpolation and search for valleys (8 atoms, 3 bands, 660 irreducible k-points): 7 s on 4 vCPUs (Intel Xeon).", "Together these used 31 vCPU-minutes."]}}